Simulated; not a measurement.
{"property": "adsorption energy", "adsorbate": "F", "adsorbate_name": "fluorine atom", "adsorbate_formula": "F", "surface": "α-quartz SiO₂(0001) with 9.7 geminal silanols per nm²", "series": ["Adsorption of single atoms on α-quartz SiO₂(0001) with 9.7 geminal silanols per nm², changing the element", "Adsorption of the radicals CH3, NH2, OH and F on α-quartz SiO₂(0001) with 9.7 geminal silanols per nm², changing the element", "Adsorption of F on hydroxylated SiO₂, changing its form and face", "Adsorption of F on α-quartz SiO₂(0001), changing how the surface is ended"], "definition": "The energy of the slab with one adsorbate, less those of the relaxed clean slab and the free adsorbate, so that a negative one means binding. It has no zero-point, thermal or spin–orbit term.", "method": "Plane-wave PAW DFT, with a dipole correction and Gaussian smearing of 0.01 eV, extrapolated to none. r²SCAN+rVV10 relaxed the slabs at a cutoff of 570 eV with the Γ point. rev-vdW-DF2, RPBE-D3, HSE06-D3 and ωB97M-V are self-consistent single points on those structures, at 510 eV (570 for ωB97M-V). D3 is the dftd3 library's, with zero damping for RPBE and Becke–Johnson damping for HSE06. The free adsorbate is in a box, at Γ. The DFT code's cutoffs are the middle of a smooth edge, and its single points have its search for lower electronic states. Its runs with the adsorbate are spin-polarised, with the total moment held.", "slab": "The slab was cut from the bulk crystal, with five planes of Si. Its lowest layers are held at the bulk's places, and their cut bonds are capped with OH. Its top was annealed with the learned potential PET-MAD-S 1.6, and r²SCAN+rVV10 then chose among several forms. Its cell has 35 Si, 84 O and 28 H, and one adsorbate on one side, which is 0.70 per nm².", "search": "The learned potential PET-MAD with D3 and another learned potential proposed poses from 128 starts and 32 further moves. DFT took a few steps in 10 trials, and went on to relax 5. The search didn't look for reactions with the surface or for sites beneath it, which may lie lower. Starts were put in contact, so a barrier may lie between the gas and a structure here.", "known_errors": "Against 14 measured energies of small molecules on hydroxylated silica, r²SCAN+rVV10 failed our check. It missed them by 0.51 eV on average (95% of their mean), mostly binding too strongly, and changes between like cases by 0.30 eV (326%). The other methods' errors in the energies were 83% in rev-vdW-DF2, 78% in RPBE-D3, 101% in HSE06-D3 and 93% in ωB97M-V. All but one of those cases set a powder against the best site of a small patch of glass, which has deep hollows and strained Si. They leave out additions across a Si–O bond, by a rule made after the first results. On quartz, the one crystal, r²SCAN+rVV10's error was 5%. None of those adsorbates had F. In 76 adsorptions of molecules on silicon and, less often, its oxide and nitride, mostly weak ones, the mean differences from our values corrected to CCSD(T) were 8% (0.05 eV) for r²SCAN+rVV10, 10% for rev-vdW-DF2, 12% for ωB97M-V, 15% for RPBE-D3 and 17% for HSE06-D3. In 70 random cases, two searches that were at least as thorough as this one differed by over 0.05 eV in five (by up to 1.2 eV, or about 50%), and in a sixth only one of them found a minimum with the molecule whole. So a lower structure is missed in a few per cent or more. In 25 cases, 1.3 to 2 times the area moved the energy by 0.02 eV on average (1%), and 0.19 at most. In 27 cases on nine crystalline faces, a slab half as thick again moved it by 0.01 eV on average (1%) and 0.08 at most, but on rutile TiO₂(110) the thickness moved it by up to 0.3 eV (12%).", "adsorption_energy_eV": {"r²SCAN+rVV10": -1.04, "rev-vdW-DF2": -1.16, "RPBE-D3": -0.9, "HSE06-D3": -0.71, "ωB97M-V": -0.74}, "the_same_from_half_of_F2_eV": {"r²SCAN+rVV10": -0.18, "rev-vdW-DF2": 0.01, "RPBE-D3": 0.08, "HSE06-D3": 0.07, "ωB97M-V": 0.08}, "in_r²SCAN+rVV10": {"geometry": {"about": "A bond here is a distance within 0.4 Å of the sum of two covalent radii, or 0.3 Å with H.", "binding": "It is bonded to 1 Si of the surface. It accepts 1 hydrogen bond. Within the slab 1 Si–O bond opened.", "bonds_to_the_surface": {"adsorbate F to surface Si (which had bonds to 4 O)": {"ang": [1.6], "bond_index_ICOBI": [0.61]}}, "hydrogen_bonds_ang": [{"surface O–H···F": 1.9}], "height_of_its_lowest_F_over_the_outermost_O_ang": 0.95, "largest_move_in_the_slab_but_for_H_ang": {"O": 0.94}, "shortest_distance_to_its_periodic_images_ang": 12.88}, "parts_of_the_energy_eV": {"straining_the_slab": 6.12, "joining_the_two_in_those_shapes": -7.16}, "rVV10's_term_within_the_whole_eV": -0.07, "bader_charges_e": {"net_on_the_adsorbate's_atoms": -0.87, "at_its_closest_bonds_before_and_after": {"surface Si (which had bonds to 4 O)": [3.35, 3.36]}}, "shift_of_the_vacuum_level_on_adsorption_eV": -0.01, "moments_muB": {"free_adsorbate": 1.0, "clean_slab": 0.0, "slab_with_the_adsorbate": 1.0, "of_which_on_the_adsorbate_by_hirshfeld": 0.0, "largest_on_an_atom_of_the_slab": {"O": 0.74}}, "vibrations": {"about": "Harmonic and unscaled. The slab is fixed but for atoms bonded to the adsorbate (unless 6.5 or more times as heavy as their partner), so some modes are partly the slab's. The zero-point change is with all of it fixed. The adsorbed list has only modes with over 12% of their kinetic energy on the adsorbate. Modes against the surface are rough, and those under 100 cm⁻¹ aren't listed.", "adsorbed_per_cm": [852], "change_of_zero_point_energy_on_adsorption_eV": 0.07}, "other_relaxed_structures": [{"binding": "It is bonded to 1 Si of the surface. Within the slab 1 Si–O bond opened.", "closest_bonds": ["adsorbate F to surface Si (which had bonds to 4 O), 1.59 Å"], "energy_from_the_same_zero_eV": -0.96}, {"binding": "No atom of it is within bonding distance of the surface. It accepts 1 hydrogen bond.", "energy_from_the_same_zero_eV": -0.76}, {"binding": "It has become HF (with H from the slab, with no bond to the surface). Within the slab 1 O–H bond opened.", "energy_from_the_same_zero_eV": -0.88}], "structure": {"about": "In Å, from the slab's nearest atom, with z along the outward normal.", "cell_ang": [[12.878, 0.0, 0.0], [-6.439, 11.153, 0.0], [0.0, 0.0, 26.0]], "adsorbate": ["F 0.94 -0.21 1.28"], "nearest_atoms_of_the_slab": ["Si 0.00 0.00 0.00", "H 2.69 -0.85 0.89", "O 0.93 0.83 -1.01", "O -1.27 0.81 0.61", "O -0.22 -1.49 -0.61", "O 3.56 -0.67 0.53", "H -0.48 -2.29 -0.10", "H 3.75 1.03 0.33", "H -2.15 0.60 0.27", "H -1.02 2.64 0.39", "O -1.53 -0.15 -1.93"]}}, "orbital_levels_from_the_vacuum_eV": {"about": "A thin slab's edges differ from a thick crystal's, and may be those of either face. An empty level within 1.2 eV of the vacuum is left out.", "r²SCAN+rVV10": {"clean_slab_over_the_whole_zone": {"highest_filled": -8.37, "lowest_empty": -1.91}, "free_adsorbate": {"highest_filled": -10.74, "lowest_empty": -8.07}, "with_the_adsorbate_on_the_mesh": {"highest_filled": -8.27, "lowest_empty": -6.3, "shares_of_those_on_the_adsorbate": [0.0, 0.0]}}, "HSE06": {"clean_slab_over_the_whole_zone": {"highest_filled": -9.29, "lowest_empty": -1.64}, "free_adsorbate": {"highest_filled": -12.13, "lowest_empty": -7.11}, "with_the_adsorbate_on_the_mesh": {"highest_filled": -9.26, "lowest_empty": -5.73, "shares_of_those_on_the_adsorbate": [0.0, 0.0]}}}, "runs_below": "They are those on the slab with its adsorbate, and any that ran out of memory. The references' had like inputs, and are left out with their warnings. The first steps were stopped after six on purpose, which the DFT code can call a failure.", "run_times": ["relaxations with a learned potential, and not DFT, 2 runs (148 atoms): 1 to 7 s each on one shared H100.", "anneals by molecular dynamics, and relaxations with a learned potential, and not DFT (148 atoms): 25 s on one shared H100.", "search for poses with the learned potential PET-MAD-S 1.6.0 and D3 (148 atoms): 718 s on 16 vCPUs (AMD EPYC).", "r²SCAN+rVV10 first steps from several poses in the DFT code, 3 runs (148 atoms): 205 to 388 s each on 8 vCPUs (AMD EPYC).", "r²SCAN+rVV10 relaxation, 4 runs (148 atoms): 77 to 184 s each on 8 vCPUs (AMD EPYC).", "r²SCAN+rVV10 forces at displaced structures, for vibrations, in the DFT code (148 atoms): 480 s on 8 vCPUs (AMD EPYC).", "r²SCAN+rVV10 single point, 4 runs (148 atoms): 106 to 215 s each on 8 vCPUs (AMD EPYC).", "rev-vdW-DF2 and RPBE single points (148 atoms): 102 s on 8 vCPUs (AMD EPYC).", "HSE06 single point (148 atoms): 27 s on one H200.", "ωB97M-V single point (148 atoms): 46 s on one H200."]}